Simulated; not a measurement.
{"material": "amorphous Si₁₈Se₃₉S₂₈Te₁₅", "nominal_atomic_percent": {"S": 28.0, "Se": 39.0, "Si": 18.0, "Te": 15.0}, "how_its_cells_were_made": "A learned potential (a NEP) cooled 6 melts of about 100 atoms (starting temperature 1200 K) at 0.7 K/ps, under 0.3 GPa, and another, PET-MAD, annealed them. VASP, in r²SCAN+rVV10 without spin, then relaxed each glass's atoms and volume at 0 K. The melts were cooled under a load, which was chosen to bring six trial glasses near their measured densities. So fast a quench leaves more disorder than a real glass has, and the composition may really crystallise or unmix.", "cell": "Number 6 of 6. One cell's values scatter about the glass's.", "atoms_in_the_cell": {"S": 28, "Se": 39, "Si": 18, "Te": 15}, "structure": {"method": "A learned potential's quench, last relaxed in r²SCAN+rVV10 by our DFT code.", "cubic_cell_side_angstrom": 14.424, "positions_angstrom": {"S": [[11.11, 14.11, 9.25], [13.01, 2.47, 7.88], [1.11, 11.23, 1.87], [4.3, 9.46, 9.76], [12.85, 13.55, 2.17], [10.09, 2.57, 11.44], [12.13, 10.25, 1.4], [0.64, 1.79, 3.08], [1.04, 0.35, 5.89], [14.31, 4.66, 1.75], [9.51, 2.17, 7.92], [2.87, 12.25, 4.7], [10.48, 6.12, 3.22], [0.38, 13.78, 7.6], [10.69, 2.88, 0.55], [5.42, 0.88, 3.49], [12.06, 3.2, 4.12], [1.87, 2.25, 8.69], [6.9, 2.89, 5.56], [7.92, 10.0, 6.46], [11.08, 11.3, 7.48], [13.75, 11.25, 4.58], [7.93, 0.11, 10.52], [0.58, 4.64, 5.21], [11.83, 3.73, 11.46], [10.97, 8.64, 5.44], [8.95, 1.1, 3.19], [6.52, 11.98, 4.09]], "Se": [[2.11, 8.86, 4.58], [7.41, 11.13, 10.15], [8.0, 10.93, 13.9], [6.6, 7.15, 11.05], [8.34, 6.1, 6.02], [8.09, 8.72, 3.15], [10.49, 5.22, 6.77], [13.21, 7.71, 8.05], [9.6, 9.49, 13.1], [4.02, 9.64, 0.16], [9.63, 8.34, 8.97], [13.99, 0.45, 10.8], [13.58, 6.34, 5.04], [14.39, 5.83, 8.97], [9.95, 11.91, 4.07], [4.73, 5.67, 3.43], [9.38, 7.35, 14.21], [12.5, 9.05, 9.82], [4.46, 0.48, 14.28], [3.72, 3.41, 11.87], [3.31, 3.12, 5.5], [1.88, 10.25, 11.65], [8.15, 13.41, 7.11], [4.5, 7.33, 0.16], [7.28, 3.72, 1.92], [11.6, 0.04, 5.72], [5.29, 10.63, 1.84], [5.2, 4.71, 8.49], [11.22, 5.82, 11.32], [11.49, 6.71, 13.52], [3.55, 10.85, 8.23], [0.88, 1.98, 13.8], [7.18, 5.41, 9.55], [4.6, 0.3, 7.11], [8.13, 0.88, 13.99], [11.57, 14.18, 13.1], [3.41, 3.37, 1.33], [3.18, 6.85, 2.05], [4.32, 6.61, 7.38]], "Si": [[11.57, 5.16, 4.8], [9.06, 0.26, 8.82], [3.17, 2.29, 13.75], [8.84, 2.16, 1.32], [14.08, 3.59, 3.6], [2.62, 1.45, 6.86], [9.93, 9.55, 7.1], [10.15, 12.78, 6.2], [5.12, 1.74, 5.41], [9.45, 7.46, 4.54], [7.15, 2.15, 3.57], [10.2, 1.58, 13.33], [0.02, 1.13, 8.74], [1.19, 2.98, 1.38], [8.11, 10.64, 4.44], [1.33, 10.91, 3.98], [11.36, 1.13, 7.73], [13.47, 11.54, 2.45]], "Te": [[5.62, 7.21, 5.24], [5.17, 14.11, 11.97], [1.69, 6.66, 10.58], [1.7, 12.43, 13.0], [0.85, 8.16, 0.14], [2.24, 14.27, 11.09], [6.01, 10.57, 12.26], [4.45, 10.4, 4.4], [0.16, 10.72, 9.87], [5.93, 2.18, 11.05], [10.8, 13.29, 0.92], [1.4, 9.56, 7.55], [0.67, 5.85, 13.01], [6.81, 8.85, 9.12], [13.21, 8.13, 1.92]]}}, "density": {"method": "The volume that VASP's r²SCAN+rVV10 gave after the learned potential's quench.", "known_error": "It was about 4% under the measured density in 32 chalcogenide glasses and films.", "g_per_cm3": 3.54}, "thermal_conductivity": {"method": "Calculated by the harmonic theory of Allen and Feldman, in r²SCAN+rVV10 without spin, by our plane-wave PAW DFT code. That relaxed the cell's atoms again at its volume, to 0.003 eV/Å, and found its force constants by perturbation theory, at 300 eV and Γ. They were interpolated to 4×4×4 wavevectors. The long-ranged forces of the Born charges are left out in this cell, and the levels there are smeared by 0.05 eV. A mode's diffusivity sums its couplings to the others by the heat flux, and we gave that sum's delta function a Gaussian's standard deviation of 0.51 meV, which is four spacings of the lower half of the modes. The modes have Bose–Einstein statistics, and the structure is frozen at every temperature. Anharmonicity, the long free paths of sound waves, any electrons' heat and a film's interfaces are left out.", "known_error": "It usually reads low, and it failed its check on changes. For about 35 chalcogenide glasses and films at room temperature, it gave a median of about 0.75 of the measured value, and 0.6 to 1.15 for eight in ten. Most bulk selenides read about 0.7, as did Ge₂Sb₂Te₅, the best-measured film, while one laboratory's films and two Te-rich glasses mostly read high. It followed the changes among bulk Ge–Ga–Se glasses, but among like tellurides it did worse than assuming none. Other temperatures are unchecked, and many such glasses soften or crystallise below 600 K.", "at_300_k_w_per_m_k": 0.139, "along_x_y_and_z_at_300_k_w_per_m_k": [0.171, 0.114, 0.132], "by_temperature_w_per_m_k": {"100 K": 0.123, "150 K": 0.131, "200 K": 0.135, "250 K": 0.138, "300 K": 0.139, "400 K": 0.141, "500 K": 0.141, "600 K": 0.142}, "notes_on_the_results": {"cautions": ["Its response to a field was very uneven, or off by over 10% by the program's estimate, so it was run again without the field."]}}, "run_times": ["r²SCAN+rVV10 relaxation, perturbation theory with a field and Allen–Feldman sums in our DFT code (100 atoms): 839 s on 16 vCPUs (AMD EPYC).", "r²SCAN+rVV10 relaxation, perturbation theory and Allen–Feldman sums in our DFT code (100 atoms): 597 s on 16 vCPUs (AMD EPYC)."]}